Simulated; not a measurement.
{"formula": "Ba3P2S8", "space_group": "P-3m1", "property": "shifts of the vibrations at Γ with pressure", "method": {"name": "harmonic modes at Γ, from force constants by displacements in r²SCAN+rVV10, in cells with 2% less and more volume, with the shape and atoms relaxed", "program": "The DFT code, with our own scripts for the modes and their slopes", "known_error": "In our tests on 14 insulators without moments, half of 62 measured slopes, all under 10 cm⁻¹ per GPa, were met within 0.4, and nine in ten within 1.1."}, "notes": ["A Grüneisen parameter is −d ln ν/d ln V, and a slope is that times the frequency over the bulk modulus, both at zero pressure and 0 K.", "A line whose frequency is imaginary or zero is given no shift.", "In our tests, two codes' Grüneisen parameters differed by up to 0.15 for lines above 170 cm⁻¹, and mostly by up to 0.4 for those from 90 to 150, and none under 90 was compared. For a line near 90 cm⁻¹ that pressure softens fast, they were −5.9 and −4.4.", "Polar modes are taken at their transverse frequencies.", "A negative frequency is an imaginary one.", "The remaining notes are on the crystal's structure and ground state.", "The gap in r²SCAN+rVV10 is typically 20 to 30% too narrow, by our tests."], "caution": "Some of these results are doubtful; see the notes after them.", "structure": {"cell": {"a": 6.623, "c": 8.668}, "sites": [["Ba", "1a", 0, 0, 0], ["Ba", "2d", "1/3", "2/3", 0.3688], ["P", "2d", "1/3", "2/3", 0.7828], ["S", "2d", "1/3", "2/3", 0.0149], ["S", "6i", 0.1689, 0.8311, 0.692]], "relaxed_in": "r²SCAN+rVV10", "starting_structure": "a calculated one from the Materials Project"}, "values": {"highest_mode_slope_cm-1_per_GPa": 5.0, "highest_mode_gruneisen_parameter": 0.33, "least_gruneisen_parameter_of_modes_from_50_cm-1": 0.32, "modes": [{"frequency_cm-1": -37, "symmetry": "Eu", "allowed_in": "infrared", "gruneisen_parameter": null, "slope_cm-1_per_GPa": null, "kinetic_energy_and_motion": "S 59%, Ba 38%"}, {"frequency_cm-1": 62, "symmetry": "Eu", "allowed_in": "infrared", "gruneisen_parameter": 1.6, "slope_cm-1_per_GPa": 2.5, "kinetic_energy_and_motion": "Ba 80%, S 19%"}, {"frequency_cm-1": 65, "symmetry": "Eg", "allowed_in": "Raman", "gruneisen_parameter": 1.2, "slope_cm-1_per_GPa": 1.9, "kinetic_energy_and_motion": "Ba 70%, S 24%"}, {"frequency_cm-1": 83, "symmetry": "A1g", "allowed_in": "Raman", "gruneisen_parameter": 1.2, "slope_cm-1_per_GPa": 2.6, "kinetic_energy_and_motion": "Ba 87%"}, {"frequency_cm-1": 88, "symmetry": "A2g", "allowed_in": "neither Raman nor infrared", "gruneisen_parameter": 3.2, "slope_cm-1_per_GPa": 7.2, "kinetic_energy_and_motion": "S 100%; turns PS₄ groups"}, {"frequency_cm-1": 97, "symmetry": "Eg", "allowed_in": "Raman", "gruneisen_parameter": 2.0, "slope_cm-1_per_GPa": 5.0, "kinetic_energy_and_motion": "S 73%, Ba 19%"}, {"frequency_cm-1": 97, "symmetry": "A2u", "allowed_in": "infrared", "gruneisen_parameter": 1.8, "slope_cm-1_per_GPa": 4.5, "kinetic_energy_and_motion": "Ba 98%"}, {"frequency_cm-1": 98, "symmetry": "A1u", "allowed_in": "neither Raman nor infrared", "gruneisen_parameter": 2.8, "slope_cm-1_per_GPa": 6.9, "kinetic_energy_and_motion": "S 100%; turns PS₄ groups"}, {"frequency_cm-1": 106, "symmetry": "Eg", "allowed_in": "Raman", "gruneisen_parameter": 2.9, "slope_cm-1_per_GPa": 7.9, "kinetic_energy_and_motion": "S 82%; turns PS₄ groups"}, {"frequency_cm-1": 115, "symmetry": "Eu", "allowed_in": "infrared", "gruneisen_parameter": 2.9, "slope_cm-1_per_GPa": 8.3, "kinetic_energy_and_motion": "S 66%, Ba 25%"}, {"frequency_cm-1": 133, "symmetry": "A2u", "allowed_in": "infrared", "gruneisen_parameter": 2.4, "slope_cm-1_per_GPa": 8.0, "kinetic_energy_and_motion": "S 46%, Ba 44%; shifts PS₄ groups"}, {"frequency_cm-1": 145, "symmetry": "A1g", "allowed_in": "Raman", "gruneisen_parameter": 2.1, "slope_cm-1_per_GPa": 7.5, "kinetic_energy_and_motion": "S 70%, P 17%; shifts PS₄ groups"}, {"frequency_cm-1": 190, "symmetry": "Eu", "allowed_in": "infrared", "gruneisen_parameter": 0.62, "slope_cm-1_per_GPa": 3.0, "kinetic_energy_and_motion": "S 98%; bends PS₄ groups"}, {"frequency_cm-1": 196, "symmetry": "Eg", "allowed_in": "Raman", "gruneisen_parameter": 0.67, "slope_cm-1_per_GPa": 3.3, "kinetic_energy_and_motion": "S 98%; bends PS₄ groups"}, {"frequency_cm-1": 260, "symmetry": "Eg", "allowed_in": "Raman", "gruneisen_parameter": 0.33, "slope_cm-1_per_GPa": 2.2, "kinetic_energy_and_motion": "S 86%; bends PS₄ groups"}, {"frequency_cm-1": 263, "symmetry": "Eu", "allowed_in": "infrared", "gruneisen_parameter": 0.32, "slope_cm-1_per_GPa": 2.1, "kinetic_energy_and_motion": "S 85%; bends PS₄ groups"}, {"frequency_cm-1": 295, "symmetry": "A2u", "allowed_in": "infrared", "gruneisen_parameter": 0.48, "slope_cm-1_per_GPa": 3.6, "kinetic_energy_and_motion": "S 81%, P 17%; bends PS₄ groups"}, {"frequency_cm-1": 304, "symmetry": "A1g", "allowed_in": "Raman", "gruneisen_parameter": 0.48, "slope_cm-1_per_GPa": 3.7, "kinetic_energy_and_motion": "S 85%; bends PS₄ groups"}, {"frequency_cm-1": 445, "symmetry": "A2u", "allowed_in": "infrared", "gruneisen_parameter": 0.47, "slope_cm-1_per_GPa": 5.3, "kinetic_energy_and_motion": "S 100%; stretches P–S symmetrically"}, {"frequency_cm-1": 445, "symmetry": "A1g", "allowed_in": "Raman", "gruneisen_parameter": 0.47, "slope_cm-1_per_GPa": 5.3, "kinetic_energy_and_motion": "S 100%; stretches P–S symmetrically"}, {"frequency_cm-1": 548, "symmetry": "Eg", "allowed_in": "Raman", "gruneisen_parameter": 0.38, "slope_cm-1_per_GPa": 5.3, "kinetic_energy_and_motion": "P 62%, S 38%; stretches P–S antisymmetrically"}, {"frequency_cm-1": 559, "symmetry": "Eu", "allowed_in": "infrared", "gruneisen_parameter": 0.39, "slope_cm-1_per_GPa": 5.6, "kinetic_energy_and_motion": "P 63%, S 37%; stretches P–S antisymmetrically"}, {"frequency_cm-1": 598, "symmetry": "A1g", "allowed_in": "Raman", "gruneisen_parameter": 0.34, "slope_cm-1_per_GPa": 5.1, "kinetic_energy_and_motion": "P 64%, S 35%; stretches P–S antisymmetrically"}, {"frequency_cm-1": 599, "symmetry": "A2u", "allowed_in": "infrared", "gruneisen_parameter": 0.33, "slope_cm-1_per_GPa": 5.0, "kinetic_energy_and_motion": "P 63%, S 37%; stretches P–S antisymmetrically"}], "bulk_modulus_GPa": 40, "percent_change_of_axes_for_1_percent_of_volume": {"a": 0.37, "c": 0.27}}, "ground_state": {"method": "r²SCAN+rVV10", "program": "dft", "energy_above_hull_meV_per_atom": 0, "magnetic_order": "none"}, "notes_on_the_results": {"notes": ["The lowest frequency is too near zero to tell whether the crystal would distort, since for such a vibration a real one under 51 cm⁻¹ can't be told from an imaginary one.", "Its harmonic spectrum, by frozen waves, has a mode of 41i cm⁻¹ at A, so the crystal may distort at 0 K, and all of this is for the undistorted structure."]}, "run_times": {"this_property": ["r²SCAN+rVV10 relaxation in a fixed cell, 5 runs (13 atoms, 144 k-points): from 6 s (1 step) to 11 s (6 steps) on 16 vCPUs (AMD EPYC), summing to 43 s.", "r²SCAN+rVV10 finite-difference Γ-point phonons with their ground state, 3 runs (13 atoms, 48 k-points): 31 to 39 s each on 16 vCPUs (AMD EPYC), summing to 1.8 min.", "Together these used 40 vCPU-minutes."]}}